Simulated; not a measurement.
{"formula": "RhSb2", "space_group": "P2_1/c", "property": "Seebeck coefficient against doping and temperature", "of": {"carriers": "holes"}, "method": {"name": "Boltzmann equation at a constant relaxation time, on r²SCAN's bands with spin–orbit coupling", "program": "The DFT code and BoltzTraP2 26.3.1", "known_error": "In our tests on six undoped semimetals at 300 K, it had the wrong sign in four, and missed the measured coefficients by 9 to 177 μV/K. In later tests with the DFT code on ScAs and WSi₂, whose bands overlap by over 1 eV, it had the right signs, and missed their small coefficients by up to 7 μV/K. In our tests on 18 doped crystals with gaps under 1 eV in r²SCAN, it missed 76 measured coefficients by 24 μV/K in the median, and nine in ten by under 100."}, "notes": ["BoltzTraP2 interpolated the bands from 595 k-points that symmetry leaves distinct, and misses further points near the edges by about 3 meV.", "In an intermetallic compound of a transition metal, HSE06 can make the gap far too wide.", "Each mass is that of one parabolic band with as many holes and the same conductivity or Seebeck coefficient. Those are of the holes alone, and count the undoped crystal's own among them.", "The values without an axis are for grains of all orientations side by side. In so low a symmetry the axes are the conductivity's principal ones, which are found anew at each doping and temperature.", "While one sign of carrier conducts, the coefficient depends on how the relaxation time changes with energy, and not on its length. The second set of values has scattering in proportion to the density of states, which in doped crystals missed measurements by more, nearly always falling short, and sometimes had the wrong sign.", "Doping only moves the Fermi level in the static crystal's bands, which is crude at 10²¹ per cm³. Phonon drag and polarons are left out, and whether the crystal can be so doped or so heated isn't calculated."], "caution": "Some of these results are doubtful; see the notes after them.", "values": {"net_doping_per_cm3": [1e+18, 1e+19, 1e+20, 1e+21], "seebeck_coefficient_microvolt_per_K": {"300 K": [41, 201, 119, 47], "600 K": [-2, 32, 167, 84], "900 K": [-4, 6, 92, 113]}, "seebeck_coefficient_with_scattering_by_density_of_states_microvolt_per_K": {"300 K": [68, 152, 58, 1], "600 K": [70, 82, 101, 17], "900 K": [56, 59, 81, 36]}, "seebeck_coefficient_by_axis_microvolt_per_K": {"best conducting": {"300 K": [52, 212, 108, 45], "600 K": [-6, 27, 149, 85], "900 K": [-36, -25, 65, 115]}, "second": {"300 K": [97, 216, 116, 54], "600 K": [-55, 91, 178, 91], "900 K": [-18, -8, 137, 119]}, "third": {"300 K": [-44, 148, 148, 41], "600 K": [62, -18, 183, 74], "900 K": [61, 70, 84, 101]}}, "conductivity_over_relaxation_time_1e18_per_ohm_m_s": {"300 K": [0.53, 0.9, 7.0, 57], "600 K": [3.9, 3.9, 7.4, 54], "900 K": [10, 10, 12, 49]}, "conductivity_over_relaxation_time_by_axis_1e18_per_ohm_m_s": {"best conducting": {"300 K": [0.73, 1.3, 10, 68], "600 K": [5.1, 5.2, 9.7, 63], "900 K": [13, 13, 15, 57]}, "second": {"300 K": [0.46, 0.86, 6.7, 55], "600 K": [3.3, 3.3, 6.9, 53], "900 K": [9.5, 9.5, 10, 49]}, "third": {"300 K": [0.39, 0.5, 4.2, 49], "600 K": [3.2, 3.3, 5.5, 45], "900 K": [8.5, 8.6, 10, 41]}}, "undoped_seebeck_coefficient_microvolt_per_K": {"300 K": 2, "600 K": -6, "900 K": -5}, "undoped_seebeck_coefficient_with_scattering_by_density_of_states_microvolt_per_K": {"300 K": 44, "600 K": 69, "900 K": 55}, "undoped_seebeck_coefficient_by_axis_microvolt_per_K": {"best conducting": {"300 K": -2, "600 K": -10, "900 K": -37}, "second": {"300 K": 62, "600 K": -59, "900 K": -19}, "third": {"300 K": -58, "600 K": 58, "900 K": 60}}, "undoped_conductivity_over_relaxation_time_1e18_per_ohm_m_s": {"300 K": 0.52, "600 K": 3.9, "900 K": 10}, "undoped_conductivity_over_relaxation_time_by_axis_1e18_per_ohm_m_s": {"best conducting": {"300 K": 0.72, "600 K": 5.1, "900 K": 13}, "second": {"300 K": 0.45, "600 K": 3.3, "900 K": 9.5}, "third": {"300 K": 0.4, "600 K": 3.2, "900 K": 8.5}}, "undoped_carriers_of_each_sign_per_cm3": {"300 K": 3.7e+18, "600 K": 3.1e+19, "900 K": 9.6e+19}, "fermi_level_below_the_valence_band_top_eV": {"300 K": [-0.03, 0.0, 0.09, 0.3], "600 K": [-0.02, -0.01, 0.06, 0.28], "900 K": [-0.01, 0.0, 0.04, 0.26]}, "conductivity_mass_in_electron_masses": {"300 K": [0.38, 0.38, 0.4, 0.49], "600 K": [0.42, 0.42, 0.43, 0.53], "900 K": [0.47, 0.47, 0.48, 0.58]}, "seebeck_mass_in_electron_masses": {"300 K": [0.81, 0.82, 0.96, 1.6], "600 K": [1.0, 1.1, 1.1, 1.5], "900 K": [1.2, 1.2, 1.3, 1.4]}, "highest_power_factor_over_relaxation_time_1e10_W_per_m_K2_s": {"300 K": 13, "600 K": 39, "900 K": 63}, "doping_at_that_power_factor_per_cm3": {"300 K": 1e+21, "600 K": 7e+20, "900 K": 9e+20}, "seebeck_coefficient_at_that_power_factor_microvolt_per_K": {"300 K": 47, "600 K": 100, "900 K": 118}, "with_a_coefficient_of_at_least_100_microvolt_per_K": {"highest_power_factor_over_relaxation_time_1e10_W_per_m_K2_s": {"300 K": 11}, "doping_at_that_power_factor_per_cm3": {"300 K": 2e+20}, "seebeck_coefficient_at_that_power_factor_microvolt_per_K": {"300 K": 101}}, "gap_of_these_bands_eV": 0.07}, "structure": {"cell": {"a": 6.661, "b": 6.606, "c": 6.738, "beta": 116.21}, "sites": [["Rh", "4e", 0.2288, -0.0001, 0.2133], ["Sb", "4e", 0.1552, 0.1378, 0.8252], ["Sb", "4e", 0.349, 0.6357, 0.1274]], "relaxed_in": "r²SCAN", "starting_structure": "a measured one from the Crystallography Open Database"}, "ground_state": {"method": "r²SCAN", "program": "dft", "energy_above_hull_meV_per_atom": 0, "magnetic_order": "none"}, "notes_on_the_results": {"notes": ["The undoped crystal's own electrons and holes change the coefficient by 10 μV/K or more up to 10¹⁹ per cm³ at 300 K, up to 10²⁰ at 600 K and up to 10²⁰ at 900 K, and the second set's often at heavier doping and lower temperature too. Those values, of which some even have their sign reversed, hang on the gap, and on giving electrons and holes the same relaxation time. HSE06 gives these bands a gap of 0.14 eV.", "The bands have a gap of 0.07 eV, against a gap of 0.06 eV without spin–orbit coupling. A narrow gap or an overlap can change much with the method, and these results with it.", "Within 0.3 eV of their top, the valence bands have maxima at a point near k = (0.2, 0, 0.3) (2 valleys), at a point near k = (0.45, 0, −0.27) (2 valleys, 0.12 eV lower), at a point near k = (0.28, 0, −0.42) (2 valleys, 0.15 eV lower) and at a point near k = (0.4, 0.45, −0.6) (2 valleys, shared by 2 bands, 0.27 eV lower). Here k is in the reciprocal axes of the conventional cell. Valleys with a barrier of under 15 meV between them count as one.", "The undoped values hang on the gap, and the coefficient above all on the assumption that electrons and holes have the same relaxation time. At 600 and 900 K the two sets disagree even in its sign, so the bands alone don't settle it.", "The highest power factor is sought among the dopings of 10¹⁷ to 10²¹ per cm³ that give the coefficient the carriers' own sign, and leave the Fermi level within 0.5 eV of the gap. At 300 K it is still rising at one of those limits. At 300 K its coefficient is under 100 μV/K in size, so the carriers' own conduction of heat would leave a poor thermoelectric.", "The remaining notes are on the crystal's structure and ground state.", "In r²SCAN, a gap as narrow as this crystal's is often half the real one, or less."]}, "run_times": {"this_property": ["r²SCAN+SOC single point with band energies, 6 runs (12 atoms, 72 k-points): from 28 s (bands at 24 k-points) to 66 s (bands at 134 k-points) on 16 vCPUs (AMD EPYC), summing to 5.4 min.", "BoltzTraP2, band interpolation and Boltzmann transport (12 atoms, 9 bands, 595 irreducible k-points): 29 s on 4 vCPUs (AMD EPYC).", "BoltzTraP2, band interpolation and search for valleys (12 atoms, 9 bands, 595 irreducible k-points): 21 s on 4 vCPUs (AMD EPYC).", "Together these used 90 vCPU-minutes."]}}